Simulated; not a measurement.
{"material": "monolayer MoSi₂N₄ on Sc(0001)", "family": "contacts to monolayer semiconductors", "design": {"channel": "MoSi2N4", "contact": "Sc", "face": null}, "system": "monolayer MoSi₂N₄ on Sc(0001)", "channel": "MoSi₂N₄", "contact": "Sc", "contact_structure": "hcp", "contact_face": "(0001)", "method": "One unstrained sheet on a slab of the contact, relaxed in r²SCAN+rVV10 by our DFT code, with 0.1 eV of Gaussian smearing, from a structure that the learned potential PET-MAD had chosen and relaxed. The free sheet's HSE06 band edges, with spin–orbit shifts from r²SCAN in VASP, are placed by the electrostatic potential at the sheet's innermost atoms. The values are the cells' weighted mean.", "check_against_measurements": {"summary": "Against published spectra of 18 monolayers on clean conductors (such as those of Bruix et al.), hole barriers were 0.20 eV off (root mean square, and 0.64 at worst), and the change from one channel to another 0.13 eV off, while three monolayer transistors' electron barriers (Xing et al. and Liu et al.) were 0.16 to 0.63 eV under the calculated ones. The change from one contact to another is much less sure: in those spectra it was 0.23 eV off, no better than predicting no change (0.20), and in devices, mostly of thicker flakes that were calculated as one sheet, it was 0.34 eV off against 0.42, a gain that rests on one laboratory's series, with only 5 of 14 large calculated changes measured at half their size or more. One more measured contact gave no result, as its relaxation didn't settle. A later comparison, with one spectrum each of MoSSe, WSSe, PtTe₂, phosphorene, arsenene and PbI₂ (such as that of Sakano et al.), was worse: their hole barriers were 0.38 eV off (0.73 for phosphorene), and a change of channel 0.41 eV, against 0.73 for predicting none. Beyond those, only the dichalcogenides of Mo and W, PtSe₂, InSe and GaSe were compared. The other properties, the metallic compounds and most of the other contacts weren't.", "properties": {"electron barrier": {"bar": "missed, with an error of 0.23 eV in a change of contact in spectra, against 0.20 for predicting no change, though it met the bar in devices and, over all the spectra, for a change of channel", "least_change_taken_as_resolved": "0.45 eV"}, "hole barrier": {"bar": "missed, with an error of 0.23 eV in a change of contact in spectra, against 0.20 for predicting no change, though it met the bar in devices and, over all the spectra, for a change of channel", "least_change_taken_as_resolved": "0.45 eV"}}, "failed": {"a barrier's change between two contacts, against spectra": "an error in a change of 0.23 eV, against a bar of 0.40 and 0.20 for predicting no change, though it beat that against devices"}}, "limits": "This is an ideal, clean and static contact to an undoped sheet, unlike a metal that is evaporated straight onto one. The free sheet's edges are moved rigidly, which leaves out the contact's screening of the gap and the mixing of their states. Barriers read from transistors can be far lower. Only pure Fe, Co and Ni have spin, and no charge density wave is looked for, though a contact's free top layer can relax into one. The sheet can shift one thin slab's work function by up to about 0.3 eV.", "caution": "Some of these results are doubtful; see the notes after them.", "definitions": "The electron barrier is the sheet's conduction edge less the Fermi level, and the hole barrier the Fermi level less its valence edge. The spacing is between the two facing planes of atoms. The work of separation parts the two without letting either relax.", "free_sheet": {"structure": "MoSi₂N₄ type (α₁)", "lattice_A": [2.889, 2.889], "ionisation_energy_eV": 5.873, "electron_affinity_eV": 3.496}, "values": {"electron_barrier_eV": -0.118, "hole_barrier_eV": 2.495, "work_function_of_slab_underside_eV": 3.615, "vacuum_level_change_on_adding_sheet_eV": -0.301, "rigid_work_of_separation_J_per_m2": 0.783, "spacing_between_outer_planes_A": 2.319}, "cells": [{"contact_thickness": "4 planes", "contact_strains": [0.0051, 0.0051], "area_A2": 28.92, "weight": 0.5, "values": {"electron_barrier_eV": -0.119, "hole_barrier_eV": 2.496, "work_function_of_slab_underside_eV": 3.631, "vacuum_level_change_on_adding_sheet_eV": -0.321, "rigid_work_of_separation_J_per_m2": 0.775, "spacing_between_outer_planes_A": 2.322}, "largest_force_eV_per_A": 0.015, "structure_from_learned_potential": {"cell_A": [[5.779, 0.0, 0.0], [-2.889, 5.004, 0.0], [0.0, 0.0, 31.031]], "symbols": ["Mo", "N", "Si", "N", "N", "Si", "N", "Mo", "N", "Si", "N", "N", "Si", "N", "Mo", "N", "Si", "N", "N", "Si", "N", "Mo", "N", "Si", "N", "N", "Si", "N", "Sc", "Sc", "Sc", "Sc", "Sc", "Sc", "Sc", "Sc", "Sc", "Sc", "Sc", "Sc"], "positions_A": [[2.876, 1.666, 20.53], [2.874, 3.336, 21.79], [2.874, 3.336, 23.528], [4.319, 2.503, 24.03], [2.874, 3.338, 19.253], [2.876, 3.339, 17.579], [4.322, 2.502, 16.963], [1.432, 4.17, 20.534], [1.43, 5.838, 21.79], [1.429, 5.839, 23.528], [2.874, 5.005, 24.03], [1.433, 5.838, 19.253], [1.438, 5.835, 17.579], [2.878, 5.002, 16.952], [5.765, 1.665, 20.534], [5.763, 3.336, 21.791], [5.763, 3.336, 23.529], [7.208, 2.503, 24.03], [5.764, 3.336, 19.264], [5.767, 3.333, 17.599], [7.209, 2.498, 16.963], [4.319, 4.169, 20.534], [4.319, 5.838, 21.79], [4.319, 5.839, 23.528], [5.764, 5.005, 24.03], [4.318, 5.836, 19.253], [4.32, 5.832, 17.579], [5.77, 5.0, 16.962], [-0.002, 0.002, 14.528], [2.888, 1.666, 14.644], [-0.002, 3.34, 14.582], [-0.963, 1.668, 12.114], [1.926, 3.336, 12.114], [1.926, 0.0, 12.114], [0.0, 0.0, 9.507], [2.889, 1.668, 9.507], [0.0, 3.336, 9.507], [-0.963, 1.668, 7.0], [1.926, 3.336, 7.0], [1.926, 0.0, 7.0]]}, "structure_after_dft": {"cell_A": [[5.779, 0.0, 0.0], [-2.889, 5.004, 0.0], [0.0, 0.0, 31.031]], "symbols": ["Mo", "N", "Si", "N", "N", "Si", "N", "Mo", "N", "Si", "N", "N", "Si", "N", "Mo", "N", "Si", "N", "N", "Si", "N", "Mo", "N", "Si", "N", "N", "Si", "N", "Sc", "Sc", "Sc", "Sc", "Sc", "Sc", "Sc", "Sc", "Sc", "Sc", "Sc", "Sc"], "positions_A": [[2.862, 1.651, 20.533], [2.862, 3.317, 21.777], [2.862, 3.318, 23.512], [4.306, 2.484, 24.01], [2.859, 3.322, 19.282], [2.858, 3.328, 17.571], [4.308, 2.494, 17.006], [1.419, 4.155, 20.543], [1.416, 5.822, 21.777], [1.417, 5.821, 23.512], [2.862, 4.987, 24.006], [1.421, 5.821, 19.283], [1.428, 5.821, 17.572], [2.864, 4.988, 16.994], [5.752, 1.648, 20.543], [5.751, 3.319, 21.781], [5.751, 3.319, 23.515], [7.196, 2.484, 24.01], [5.751, 3.318, 19.311], [5.751, 3.318, 17.625], [7.187, 2.482, 17.006], [4.304, 4.153, 20.543], [4.309, 5.821, 21.777], [4.307, 5.821, 23.513], [5.751, 4.987, 24.01], [4.306, 5.817, 19.283], [4.304, 5.814, 17.573], [5.76, 4.98, 17.007], [-0.006, -0.003, 14.623], [2.886, 1.666, 14.729], [-0.0, 3.336, 14.693], [-0.963, 1.668, 12.227], [1.926, 3.336, 12.227], [1.926, 0.0, 12.227], [0.0, 0.0, 9.614], [2.889, 1.668, 9.614], [0.0, 3.336, 9.614], [-0.963, 1.668, 7.091], [1.926, 3.336, 7.091], [1.926, 0.0, 7.091]]}}, {"contact_thickness": "5 planes", "contact_strains": [0.0051, 0.0051], "area_A2": 28.92, "weight": 0.5, "values": {"electron_barrier_eV": -0.117, "hole_barrier_eV": 2.494, "work_function_of_slab_underside_eV": 3.598, "vacuum_level_change_on_adding_sheet_eV": -0.282, "rigid_work_of_separation_J_per_m2": 0.791, "spacing_between_outer_planes_A": 2.317}, "largest_force_eV_per_A": 0.016, "structure_from_learned_potential": {"cell_A": [[5.779, 0.0, 0.0], [-2.889, 5.004, 0.0], [0.0, 0.0, 33.675]], "symbols": ["Mo", "N", "Si", "N", "N", "Si", "N", "Mo", "N", "Si", "N", "N", "Si", "N", "Mo", "N", "Si", "N", "N", "Si", "N", "Mo", "N", "Si", "N", "N", "Si", "N", "Sc", "Sc", "Sc", "Sc", "Sc", "Sc", "Sc", "Sc", "Sc", "Sc", "Sc", "Sc", "Sc", "Sc", "Sc"], "positions_A": [[-0.012, -0.003, 23.175], [-0.013, 1.667, 24.434], [-0.014, 1.668, 26.173], [1.431, 0.834, 26.675], [-0.014, 1.669, 21.898], [-0.012, 1.672, 20.223], [1.434, 0.835, 19.608], [-1.456, 2.5, 23.179], [-1.457, 4.169, 24.434], [-1.458, 4.17, 26.173], [-0.013, 3.336, 26.674], [-1.454, 4.168, 21.897], [-1.45, 4.168, 20.224], [-0.01, 3.335, 19.596], [2.878, -0.004, 23.179], [2.876, 1.666, 24.435], [2.876, 1.668, 26.174], [4.321, 0.834, 26.675], [2.877, 1.667, 21.909], [2.879, 1.665, 20.243], [4.321, 0.831, 19.608], [1.432, 2.5, 23.179], [1.432, 4.168, 24.434], [1.431, 4.17, 26.173], [2.876, 3.337, 26.675], [1.431, 4.167, 21.897], [1.432, 4.164, 20.224], [2.882, 3.333, 19.606], [-0.0, -0.002, 17.287], [2.889, 1.672, 17.226], [-0.001, 3.338, 17.172], [-0.963, 1.668, 14.756], [1.926, 3.336, 14.756], [1.926, 0.0, 14.756], [0.0, 0.0, 12.121], [2.889, 1.668, 12.121], [0.0, 3.336, 12.121], [-0.963, 1.668, 9.514], [1.926, 3.336, 9.514], [1.926, 0.0, 9.514], [0.0, 0.0, 7.0], [2.889, 1.668, 7.0], [0.0, 3.336, 7.0]]}, "structure_after_dft": {"cell_A": [[5.779, 0.0, 0.0], [-2.889, 5.004, 0.0], [0.0, 0.0, 33.675]], "symbols": ["Mo", "N", "Si", "N", "N", "Si", "N", "Mo", "N", "Si", "N", "N", "Si", "N", "Mo", "N", "Si", "N", "N", "Si", "N", "Mo", "N", "Si", "N", "N", "Si", "N", "Sc", "Sc", "Sc", "Sc", "Sc", "Sc", "Sc", "Sc", "Sc", "Sc", "Sc", "Sc", "Sc", "Sc", "Sc"], "positions_A": [[-0.026, -0.018, 23.153], [-0.027, 1.648, 24.397], [-0.027, 1.649, 26.132], [1.418, 0.815, 26.63], [-0.029, 1.653, 21.902], [-0.031, 1.659, 20.191], [1.42, 0.825, 19.625], [-1.47, 2.486, 23.163], [-1.472, 4.153, 24.397], [-1.472, 4.152, 26.132], [-0.027, 3.318, 26.626], [-1.467, 4.152, 21.903], [-1.46, 4.152, 20.191], [-0.024, 3.319, 19.614], [2.864, -0.021, 23.164], [2.863, 1.65, 24.401], [2.863, 1.65, 26.135], [4.308, 0.815, 26.63], [2.862, 1.649, 21.931], [2.862, 1.649, 20.245], [4.298, 0.814, 19.626], [1.416, 2.484, 23.163], [1.42, 4.152, 24.397], [1.419, 4.152, 26.132], [2.863, 3.318, 26.63], [1.417, 4.148, 21.903], [1.415, 4.144, 20.192], [2.871, 3.31, 19.626], [-0.003, -0.003, 17.355], [2.889, 1.669, 17.318], [-0.006, 3.333, 17.245], [-0.963, 1.668, 14.854], [1.926, 3.336, 14.854], [1.926, 0.0, 14.854], [0.0, 0.0, 12.261], [2.889, 1.668, 12.261], [0.0, 3.336, 12.261], [-0.963, 1.668, 9.649], [1.926, 3.336, 9.649], [1.926, 0.0, 9.649], [0.0, 0.0, 7.147], [2.889, 1.668, 7.147], [0.0, 3.336, 7.147]]}}], "notes_on_the_results": {"notes": ["in the slab's own method the sheet's conduction edge lies at −0.19 eV from the Fermi level, so with 0.1 eV of smearing electrons enter that band and hold the Fermi level there; the electron barrier uses HSE06's edge with its spin–orbit shift, which lies at +0.07 eV from that one", "some of the sheet's atoms lie about a bond's length from the contact's, so mixed states may lie in its gap"]}, "run_times": ["starting structure from the learned potential PET-MAD, 2 runs (40 to 43 atoms): 43 s each on 16 vCPUs (AMD EPYC).", "r²SCAN+rVV10 relaxation in our DFT code, 2 runs (40 to 43 atoms): 179 to 223 s each on 16 vCPUs (AMD EPYC).", "r²SCAN+rVV10 single point in our DFT code, 2 runs (40 to 43 atoms): 88 to 137 s each on 16 vCPUs (AMD EPYC, Intel Xeon).", "r²SCAN+rVV10 single points on the whole and its two parts in our DFT code, 2 runs (40 to 43 atoms): 59 to 113 s each on 16 vCPUs (AMD EPYC, Intel Xeon)."]}